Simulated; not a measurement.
{"formula": "SrAgFe2Cl8", "space_group": "C2/m", "property": "magnetic ground state among collinear orders", "method": {"name": "r²SCAN+U+rVV10 (U = 2.5 eV on Fe)", "program": "dft", "known_error": "On oxides and halides with a U in our tests, it told rightly whether a magnet has a net moment or is an antiferromagnet in 158 of 184, missed measured ordered moments by 0.3 μB on average, and gave an order to 10 of 11 that really have none. Its competing phases and elements may have used any of our builds. Put on one zero, their energies agreed within 0.13 meV per atom in nine of ten, but about one magnetic run in fifty ended in another state."}, "notes": ["The moments are spins alone, and a site's is that within a sphere whose radius is about 0.4 of its atom's shortest bond.", "A label such as Fe2 counts that element's sites, in the structure's order.", "In our tests on five chlorides and bromides, the gap in r²SCAN with a U was up to 1.5 eV too narrow.", "With a U, an order of the d orbitals can distort a crystal far more than it really does."], "caution": "Some of these results are doubtful; see the notes after them.", "values": {"magnetic_order": "antiferromagnetic", "kind_of_order_is_decided_in_this_method": true, "net_moment_μB_per_formula_unit": 0.0, "site_moments_μB": {"Fe2": [3.48, -3.48], "Fe1": [3.87, -3.87], "Cl3": [0.03, -0.03], "Cl2": [0.13, -0.13], "Cl4": [0.04, -0.04], "Cl1": [0.17, -0.17], "Cl5": [0.03, -0.03], "Cl6": [0.12, -0.12]}, "list_of_orders_from_another_structure_or_filling": [{"order": "parallel spins", "energy_meV_per_magnetic_atom": 0}, {"order": "spins opposed in none of the Fe–Fe pairs at 4.74 Å, all at 5.15 Å and none at 5.88 Å", "energy_meV_per_magnetic_atom": 3.0}, {"order": "spins opposed in all of the Fe–Fe pairs at 4.74 Å, none at 5.15 Å and none at 5.88 Å", "energy_meV_per_magnetic_atom": 5.3}, {"order": "spins opposed in none of the Fe–Fe pairs at 4.74 Å, none at 5.15 Å and all at 5.88 Å", "energy_meV_per_magnetic_atom": 6.0}, {"order": "the ground state's order (spins opposed in all of the Fe–Fe pairs at 4.74 Å, all at 5.15 Å and all at 5.88 Å)", "energy_meV_per_magnetic_atom": 14.7}]}, "structure": {"cell": {"a": 19.36, "b": 7.481, "c": 10.397, "beta": 120.26}, "sites": [["Ag", "2a", 0, 0, 0], ["Ag", "2d", 0, 0.5, 0.5], ["Sr", "4i", 0.2405, 0, 0.2585], ["Fe", "4i", 0.123, 0, 0.7496], ["Fe", "4i", 0.3938, 0, 0.7669], ["Cl", "4i", 0.0092, 0, 0.7441], ["Cl", "4i", 0.2362, 0, 0.9677], ["Cl", "4i", 0.2686, 0, 0.5503], ["Cl", "4i", 0.496, 0, 0.2568], ["Cl", "8j", 0.1146, 0.2534, 0.1027], ["Cl", "8j", 0.1255, 0.2399, 0.6227]], "relaxed_in": "r²SCAN+U+rVV10 (U = 2.5 eV on Fe)", "starting_structure": "a calculated one from the Alexandria database"}, "ground_state": {"method": "r²SCAN+U+rVV10", "program": "dft", "energy_above_hull_meV_per_atom": 85}, "notes_on_the_results": {"notes": ["By their coarse meshes of k-points, the list's energies can be several meV off.", "The runs in the list of orders had another structure, spin state or filling of the orbitals than the ground state, so their energies don't measure the coupling of its spins.", "The crystal's relaxation began in space group P-3m1 with 12 atoms in the primitive cell, and didn't keep that symmetry.", "Spins are opposed in all of the Fe2–Fe2 pairs at 4.51 Å and in all of the Fe1–Fe1 pairs at 4.97 Å. The spins form alternating (100) layers, 3.8 to 4.5 Å apart.", "This is the lowest state found from 24 collinear starts. The list's distances and energies, per Fe, are from rougher runs with fewer k-points, on one structure from earlier in the search, far from the final one. With the two compared states relaxed and with the full k-points, this state lies 2.0 meV per Fe below parallel spins. The list leaves out further states, from +7.9 up.", "This order ends lower than in the list, after a relaxation that shifts atoms by up to 0.24 Å.", "Parallel spins gain 82 meV per Fe by a distortion that changes the crystal's symmetry, to which an opposed order led, and the comparison allows for that.", "The electrons with a U may settle in several states, and this is the lowest that a search found in this cell. The orbitals with a U have less symmetry than the starting structure, and the atoms were free to follow. A run that starts from free atoms' orbitals, with high parallel spins, ends instead in a metal. That lies 34 meV per atom above the lowest state that a search of the orbitals finds, with both on a starting guess that a learned potential had relaxed and DFT hadn't."]}}